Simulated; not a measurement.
{"formula": "SrYCoO4", "space_group": "I4mm", "property": "second-order optical susceptibility", "method": {"name": "r²SCAN perturbation theory to third order, for the electrons at low frequency with the ions held, on the structure from r²SCAN+U (U = 2.3 eV on Co)", "program": "The DFT code, with our own scripts for the figures over directions", "known_error": "In our tests on CdTe, ZnGeP₂, GaAs and ZnO, whose gaps in r²SCAN are under 1.5 eV, the largest entries were 1.2, 1.2, 1.35 and 3.2 times those measured with infrared light (ZnO's by Zu et al., arXiv:2304.14532), and a smaller entry was far rougher."}, "notes": ["The response has local fields but no excitons, and keeps r²SCAN's own gap, which is about 0.6 eV on its k-mesh, though a mesh can miss the band edges.", "d is half of χ⁽²⁾, in Voigt's notation with x, y and z along a, b and c. Symmetry, and Kleinman's at low frequency, gives the entries that aren't listed, and all change sign in the inverted crystal.", "A powder's d is Kurtz and Perry's root mean square over orientations, which ignores phase matching. The largest d is a size, without its sign.", "The remaining notes are on the crystal's structure and ground state.", "In a compound of low-spin Fe, Co or Ni without moments, the gap in r²SCAN+U can be too wide as well as too narrow."], "structure": {"cell": {"a": 3.73, "c": 11.929}, "sites": [["Sr", "2a", 0, 0, 0], ["Y", "2a", 0, 0, 0.28], ["Co", "2a", 0, 0, 0.6398], ["O", "2a", 0, 0, 0.4699], ["O", "2a", 0, 0, 0.8018], ["O", "4b", 0, 0.5, 0.1554]], "relaxed_in": "r²SCAN+U (U = 2.3 eV on Co)", "starting_structure": "a calculated one from the Materials Project"}, "values": {"powder_d_pm_per_V": 15.2, "largest_d_with_pump_and_harmonic_polarised_alike_pm_per_V": 18.0, "light_polarised_for_that_d": "at θ = 52° from z, at any φ", "d_pm_per_V": {"d31": -14.7, "d33": -5.04}, "refractive_indices_for_light_polarised": {"across c": 2.453, "along c": 2.333}, "miller_ratio_pm_per_V": 0.135}, "ground_state": {"method": "r²SCAN+U", "program": "dft", "energy_above_hull_meV_per_atom": 54, "magnetic_order": "none"}, "notes_on_the_results": {"notes": ["Miller's ratio is the powder's d over the cube of the mean linear susceptibility. The run bounds its own numerical error at 0.02 pm/V in an entry of d.", "The third order and the refractive indices are calculated without the U, so their gap is usually narrower than the ground state's, and the electrons' response may be too large. With the U the electrons' mean linear susceptibility is 4.28, against 4.83 without it, which by Miller's rule would multiply χ⁽²⁾ by about 0.7. Only with the U was the least direct gap checked to be wide enough for us to rely on the third order. The tests that give the known error had no crystal that needs a U."]}, "run_times": {"this_property": ["r²SCAN DFPT Raman tensors and χ⁽²⁾ with their ground state (7 atoms, 6×6×6 k-mesh, 13×13×13 k-mesh for the density and further k-points of its own for the field's response): 2.9 min on 16 vCPUs (Intel Xeon)."]}}